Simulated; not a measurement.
{"formula": "Na3P3O6N3H3·H2O", "space_group": "C2", "property": "spin–orbit splittings at the band edges", "method": {"name": "r²SCAN with spin–orbit coupling", "program": "dft", "known_error": "In our tests on 11 semiconductors with no atom heavier than tellurium, r²SCAN's split-off energies were typically 5% under the measured ones (in Carrier and Wei, arXiv:cond-mat/0403409), while its gaps are usually too narrow, and its spin splittings have had only one test against measurement (Sakano et al., arXiv:1205.3005)."}, "notes": ["The bands, and so the gap, were made self-consistent with spin–orbit coupling, with no atom moved.", "Coordinates of k are in the reciprocal axes of the conventional cell.", "The remaining notes are on the crystal's structure and ground state.", "The gap in r²SCAN is typically 20 to 30% too narrow, by our tests."], "structure": {"cell": {"a": 9.814, "b": 12.214, "c": 7.627, "beta": 104.12}, "sites": [["Na", "2a", 0, 0, 0], ["Na", "2a", 0, 0.3001, 0], ["Na", "4c", 0.12, 0.1569, 0.3839], ["Na", "4c", 0.2244, 0.4468, 0.4306], ["P", "4c", 0.1386, 0.5338, 0.8076], ["P", "4c", 0.1451, 0.7758, 0.8291], ["P", "4c", 0.2293, 0.1463, 0.8431], ["O", "2b", 0, 0.3017, 0.5], ["O", "2b", 0, 0.9911, 0.5], ["O", "4c", 0.0186, 0.4523, 0.7657], ["O", "4c", 0.032, 0.8619, 0.792], ["O", "4c", 0.0787, 0.1488, 0.8541], ["O", "4c", 0.224, 0.2937, 0.2368], ["O", "4c", 0.2355, 0.6353, 0.3368], ["O", "4c", 0.2363, 0.0143, 0.2687], ["N", "4c", 0.0708, 0.6575, 0.7418], ["N", "4c", 0.192, 0.7593, 0.0551], ["N", "4c", 0.1916, 0.5385, 0.0345], ["H", "4c", 0.0101, 0.9427, 0.6059], ["H", "4c", 0.0226, 0.3506, 0.6052], ["H", "4c", 0.0368, 0.6585, 0.2972], ["H", "4c", 0.1246, 0.7958, 0.1207], ["H", "4c", 0.1168, 0.507, 0.0929]], "relaxed_in": "r²SCAN", "starting_structure": "a measured one from the Crystallography Open Database"}, "values": {"r²SCAN_gap_without_the_coupling_eV": 5.51, "r²SCAN_gap_with_the_coupling_eV": 5.51, "valence_top_at": "zone-boundary point k = (0, 0, 0.5)", "conduction_bottom_at": "Γ", "valence_spin_splitting_meV": 0, "valence_spin_splitting_coefficient_α_eV_Å": "under 0.05", "conduction_spin_splitting_meV": 0, "conduction_spin_splitting_coefficient_α_eV_Å": "under 0.05"}, "ground_state": {"method": "r²SCAN", "program": "dft", "energy_above_hull_meV_per_atom": 27, "magnetic_order": "none"}, "notes_on_the_results": {"notes": ["Without the coupling, neither edge is a threefold level that lies clear of the other bands, so no split-off energy is given.", "Spins at the valence edge: the band's two branches lie within 1 meV of each other. Near the zone-boundary point k = (0, 0, 0.5) they have no splitting that is linear in k, or one with a coefficient under 0.05 eV Å.", "Spins at the conduction edge: the band's two branches lie within 1 meV of each other. Near Γ they have no splitting that is linear in k, or one with a coefficient under 0.05 eV Å."]}, "run_times": {"this_property": ["r²SCAN+SOC single point with band energies (42 atoms, 3×3×3 k-mesh, with a search for the band edges over many further k-points): 1.9 min on 16 vCPUs (AMD EPYC)."]}}